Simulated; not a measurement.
{"fragment": "N2", "formula": "N2", "covered_by": "(Cp)*, 3 in the cell, or 1.9 a nm²", "abbreviations": {"Cp": "cyclopentadienyl, C5H5"}, "face": "Ir(111)", "about": "Part of a network of reactions for the thermal atomic layer deposition of Ir on itself. The slab was cut from the crystal at rev-vdW-DF2's lattice (a = 3.859 Å), and is 11.1 Å thick, with its lowest 67% of atoms held. In rev-vdW-DF2's tests of this slab with Cl, CO and an adatom, a finer k-mesh than the energies' moved an energy of adsorption by up to 0.02 eV (1.0%), a wider cell (where the site was the same) by 0.05 eV (2.3%), and more held layers by 0.06 eV (2.9%), where the percentages are of those energies' mean size.", "method": "Plane-wave PAW DFT in our DFT code. rev-vdW-DF2 made the structures and vibrations, from starts that learned potentials proposed, and r²SCAN+rVV10, optB88-vdW and RPBE are single points on those structures. optB88-vdW is close kin to rev-vdW-DF2, so their agreement shows little. RPBE has no dispersion, so it binds large fragments too weakly, to the slab and to each other. A star marks what is adsorbed. Energies are electronic, with no zero-point energy unless they say so. PET-MAD ran with D3 dispersion. The slab is Ir150, with its lowest 100 atoms held, in a cell of 1.61 nm² by 27.5 Å, with a dipole correction. Its k-mesh is 2×2 shifted for structures and 3×3 shifted for energies, which are extrapolated from a Gaussian smearing of 0.2 eV. Each energy had a search for lower electronic states. rev-vdW-DF2's also tested for a magnet, and the other methods have spin only where it found one. In a bond or a structure the slab's atoms are marked (s) and the layer's (l), and z is from the slab's highest atom under the layer alone. Atoms count as bonded within 1.22 times the sum of their covalent radii plus 0.1 Å, and hollows of different stacking aren't told apart. Wavenumbers are with the slab held still, so by the reduced mass the stretch of a bond to one of its atoms is too low, by up to about half where that atom is much the lighter. The layer is held still too, so the stretch of a heavy atom's bond to one of its light atoms can be several times too low. The layer's copies are spectators, and whatever the equation names is added to them. Every structure has that same count, which stay whole on the slab but are arranged anew, and its energy is taken against the layer alone, as its own search arranged it, which needn't be the lowest way. What is added can squeeze the spectators into the rest of a small cell, which can cost more than on a wide face at this coverage. Only a metal atom that is added, bare or in a complex, may bond to spectators, and not if one of its ligands is their like. Any other bond to one counts as another species, and so as another step. Whether such a layer would form, or last at a process's temperature, isn't tested here.", "the_layer_alone_in_rev-vdW-DF2": {"copies_by_their_bonds": {"C to 1 Ir (×5)": 3}}, "known_errors": ["Against 9 binding energies of H, O and small molecules on Ru, Rh and Ir, derived from measurements, the mean absolute error was 0.33 eV (29% of the mean size) in rev-vdW-DF2, 0.49 (43%) in r²SCAN+rVV10, 0.33 (29%) in optB88-vdW and 0.29 (25%) in RPBE. In rev-vdW-DF2, all of them were too strong. RPBE's error is mostly that of NH₃ and two alkanes, which it binds too weakly or not at all. In rev-vdW-DF2, 7 differences between them of over 0.2 eV (0.61 on average) were 25% off, and 100% had the right sign. So rev-vdW-DF2 missed our pass mark (0.2 eV and 25%, with differences under 50% off and 85% right in sign). Trends between faces are barely tested. No measured case had a halogen, a precursor or a large ligand, or was on Mo or a compound.", "That check is of clean faces. Among spectators only two values were checked, water's binding among O on Ru and CO's barrier to burning among O on Rh (with 0.44 of a layer, against the measured 0.5), and the mean absolute error was 0.18 eV (20% of the mean size) in rev-vdW-DF2, 0.33 (37%) in r²SCAN+rVV10, 0.18 (21%) in optB88-vdW and 0.27 (30%) in RPBE. These are too few for a pass.", "A lower arrangement may exist. A fragment that is no step's reactant has seldom had such a start.", "Of 161 random states and tops on covered faces, a search twice as long from another seed found one lower by over 0.1 eV for 29 (18%), by 1.12 eV at most, and only a higher one for 25. It found one for 1 of the 2 that had none.", "In 14 random cases with no spin in the narrower cells, VASP's r²SCAN+rVV10 gave the saddles' heights over their two ends within 0.008 eV of this program's on average (1.0% of their mean size), and 0.04 eV at worst."], "search": "The learned potential PET-MAD relaxed 73 starts, and then 32 changes to the lowest. Another learned potential relaxed the lowest again. DFT relaxed 4 of the proposed structures.", "reaction": "N2(g) → N2*", "its_energy_eV": {"covered": {"rev-vdW-DF2": -0.61, "r²SCAN+rVV10": -0.77, "optB88-vdW": -0.59, "RPBE": 0.03, "range": "0.80 eV, 160% of their mean size (0.18 eV without RPBE)", "signs": "too near zero to tell"}, "clean": {"rev-vdW-DF2": -0.62, "r²SCAN+rVV10": -0.77, "optB88-vdW": -0.6, "RPBE": -0.18}}, "rise_from_the_clean_face_eV": {"rev-vdW-DF2": 0.01, "r²SCAN+rVV10": 0.01, "optB88-vdW": 0.01, "RPBE": 0.2, "range": "0.19 eV, of values near zero (0.00 eV without RPBE)", "signs": "too near zero to tell"}, "in_rev-vdW-DF2": {"bonded": "N to 1 Ir", "bonded_on_the_clean_face": "N to 1 Ir", "bonds_to_the_slab_Å": {"N2–Ir(s)": [1.89]}, "own_bonds_Å": {"N1–N2": 1.13}, "bader_charge_e": -0.29, "bader_charges_e": {"N1": -0.03, "N2": -0.27}, "work_function_eV": {"the_layer_alone": 4.04, "with_it": 4.18}, "wavenumbers_cm-1": "107 107 411 413 419 2076", "to_the_nearest_spectators_Å": ["N1–H(l) 2.55", "N1–H(l) 2.55", "N1–H(l) 2.55"], "structure_Å": "N1 0.00 0.00 3.00; N2 0.00 0.00 1.87; Ir(s) 0.00 0.00 -0.02; H(l) -2.51 -0.20 2.57; H(l) 1.43 -2.07 2.57; H(l) 1.08 2.27 2.57"}, "notes": ["Some of the clean face's values are from a cell of another width."], "run_times": ["a search for a fragment's layers with the learned potential PET-MAD (230 atoms): 4,885 s on 16 vCPUs (AMD EPYC).", "anneals by molecular dynamics, and relaxations with a learned potential, and not DFT (180 atoms): 146 s on one shared H100.", "relaxations with a learned potential, and not DFT, 2 runs (180 to 182 atoms): 1 to 2 s each on one shared H100.", "rev-vdW-DF2 relaxation of a slab in our DFT code, 9 runs (180 to 182 atoms): 221 to 860 s each on 16 vCPUs (AMD EPYC, Intel Xeon).", "a run of our DFT code that needed more memory, 3 runs (180 to 182 atoms): 272 to 474 s each on 16 vCPUs (AMD EPYC, Intel Xeon).", "rev-vdW-DF2 single point on a slab in our DFT code, with a search for lower electronic states, 3 runs (180 to 182 atoms): 669 to 957 s each on 32 vCPUs (AMD EPYC, Intel Xeon).", "a search for a fragment's poses with the learned potential PET-MAD (152 atoms): 238 s on 16 vCPUs (Intel Xeon).", "a search for a fragment's poses among spectators with the learned potential PET-MAD (182 atoms): 757 s on 16 vCPUs (Intel Xeon).", "r²SCAN+rVV10 single point on a slab in our DFT code, with a search for lower electronic states, 2 runs (180 to 182 atoms): 573 to 1,218 s each on 16 vCPUs (AMD EPYC, Intel Xeon).", "optB88-vdW single point on a slab in our DFT code, with a search for lower electronic states, 2 runs (180 to 182 atoms): 201 to 444 s each on 16 vCPUs (AMD EPYC, Intel Xeon).", "RPBE single point on a slab in our DFT code, with a search for lower electronic states, 2 runs (180 to 182 atoms): 410 to 559 s each on 16 vCPUs (Intel Xeon).", "rev-vdW-DF2 single point on a slab in our DFT code, with a search for lower electronic states (180 atoms): 213 s on 16 vCPUs (Intel Xeon).", "rev-vdW-DF2 force constants of an adsorbate by finite differences in our DFT code (182 atoms): 587 s on 16 vCPUs (AMD EPYC)."]}